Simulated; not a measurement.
{"formula": "VFe4Ge", "space_group": "C2/m", "property": "Bader charges", "method": {"name": "r²SCAN, with Bader's analysis of the density", "program": "our DFT code", "known_error": "In our tests on over 100 crystals, our DFT code's and VASP's mean charges of an element differed by 0.01 e in the median, and by about 0.3 e at most, in perchlorates, where our DFT code's match a calculation with all the electrons."}, "notes": ["Sites are numbered by element in the order of the structure's list, and are given only where an element's atoms differ by 0.05 e or more.", "A Bader charge is not an oxidation state: in a salt it's usually smaller, and in an alloy it also counts how the atoms share the space.", "Our own script averages the atoms' charges, and gives any maximum of the density on a bond between two like atoms of a non-metal or metalloid to those atoms.", "Electrons between the atoms, as in an electride, count as an atom's unless the density has a maximum there.", "The remaining notes are on the crystal's structure and ground state.", "r²SCAN puts the magnetic metals Cr, Fe and Co too low in energy beside many of their compounds, so one that has been made can seem unstable, most of all where that element is among its competing phases.", "r²SCAN can give a metal moments that are too large, or that the real one lacks, and can choose the wrong order."], "values": {"mean_charges_e": {"V": 0.89, "Fe": -0.11, "Ge": -0.46}, "charges_of_unlike_sites_e": {"Fe1": -0.06, "Fe2": -0.15}, "mean_basin_volumes_Å3": {"V": 10.2, "Fe": 12.0, "Ge": 15.2}}, "structure": {"cell": {"a": 8.854, "b": 3.046, "c": 5.758, "beta": 108.7}, "sites": [["V", "2a", 0, 0, 0], ["Fe", "4i", 0.327, 0, 0.6677], ["Fe", "4i", 0.3314, 0, 0.1599], ["Ge", "2c", 0, 0, 0.5]], "relaxed_in": "r²SCAN", "starting_structure": "a calculated one from the Alexandria database"}, "ground_state": {"method": "r²SCAN", "program": "our DFT code", "energy_above_hull_meV_per_atom": 82, "magnetic_order": "ferrimagnetic"}, "run_times": {"this_property": ["Our DFT code, r²SCAN single point with Bader charges (6 atoms, 1,152 k-points, spin-polarised): 40 s on 16 vCPUs (AMD EPYC)."]}}